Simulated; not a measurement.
{"formula": "CuMg14NiO16", "space_group": "P4/mmm", "property": "band gap", "method": {"name": "HSE06, without phonons or spin–orbit coupling", "program": "dft", "known_error": "In our tests on 44 magnetic insulators of 3d metals, HSE06 missed the measured gap, mostly an edge of absorption, by 0.7 eV on average, and was usually too wide."}, "notes": ["HSE06 can hold up moments and open a false gap in a compound that is really a metal, as many with one d electron or a mixed valence are.", "Excitations within a partly filled d shell can absorb light far below this gap.", "The remaining notes are on the crystal's structure and ground state.", "r²SCAN binds monovalent Cu in oxides too weakly against divalent Cu and the metal, by about 0.1 eV for each Cu atom in our test against measurement. So it makes Cu₂O unstable against CuO and Cu, though the real one is stable.", "r²SCAN+U can choose the wrong magnetic order, or give one to a crystal that really has none."], "caution": "The crystal's structure or ground state is in some doubt; see the notes after the results.", "values": {"band_gap_eV": 3.02, "gap_type": null, "least_direct_gap_eV": null, "sizes_of_the_largest_moments_within_atomic_spheres_μB": {"Ni": 1.69, "Cu": 0.75}}, "structure": {"cell": {"a": 8.416, "c": 4.196}, "sites": [["Cu", "1a", 0, 0, 0], ["Mg", "2f", 0, 0.5, 0], ["Mg", "4j", 0.25, 0.25, 0], ["Mg", "4m", 0.2496, 0, 0.5], ["Mg", "4o", 0.251, 0.5, 0.5], ["Ni", "1c", 0.5, 0.5, 0], ["O", "1b", 0, 0, 0.5], ["O", "1d", 0.5, 0.5, 0.5], ["O", "2e", 0, 0.5, 0.5], ["O", "4k", 0.2498, 0.2498, 0.5], ["O", "4l", 0.2527, 0, 0], ["O", "4n", 0.2491, 0.5, 0]], "relaxed_in": "r²SCAN+U (U = 2.4 eV on Ni)", "starting_structure": "a calculated one from the Materials Project"}, "ground_state": {"method": "r²SCAN+U", "program": "dft", "energy_above_hull_meV_per_atom": 17, "band_gap_eV": 0.5, "magnetic_order": "antiferromagnetic"}, "notes_on_the_results": {"notes": ["Whether the gap is direct is left open, since the calculated cell, of 64 atoms, is nearly 32 copies of a smaller one, whose bands it folds together.", "The remaining notes are on the crystal's structure and ground state.", "A distortion to a lower symmetry strains the crystal by up to 0.8% and shifts atoms by up to 0.07 Å, which is averaged out in the structure that is given."]}, "run_times": {"this_property": ["HSE06 single point with band energies (64 atoms, 8 k-points, bands at 6 k-points, spin-polarised): 74 s on 32 vCPUs (AMD EPYC)."]}}